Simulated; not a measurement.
{"material": "amorphous Sc₀.₆Zr₀.₄O₁.₄₆N₀.₁₆ on GaN", "family": "amorphous insulators on GaN and silicon carbide", "design": {"channel": "GaN", "host": "Sc", "guest": "Zr", "share": 0.4, "nitrogen": 0.1}, "what": "one periodic stack of amorphous Sc₀.₆Zr₀.₄O₁.₄₆N₀.₁₆ and GaN(0001), with two interfaces", "formula": "Ga120Sc26Zr17H18N128O70", "method": "Quenched from the melt with the learned potential PET-MAD, and partly relaxed in r²SCAN with the channel's inner planes held. The barriers use this stack's line-up, HSE06 edges for the channel, and dielectric-dependent PBE0 edges for the vibrating glass. The channel is two mirrored halves, whose backs are capped with hydrogen and face each other across a gap.", "check_against_measurements": {"summary": "Barriers for holes were compared with 18 photoemission values from three groups, mostly of simple oxides on GaN. A change of insulator within one group's values was 0.63 eV off, against 1.03 eV for predicting no change, but among the metal oxides alone it was hardly better than predicting no change. Barriers for electrons failed the same check (1.6 eV off, no better than no change), and oxynitrides, the interface's own dipole and the other properties are unchecked.", "properties": {"barrier for holes": {"bar": "missed, with an error in a change of 0.63 eV, where 0.5 was allowed and predicting no change gives 1.03", "least_change_taken_as_resolved": "0.65 eV"}}, "failed": {"barrier for electrons": "an error in a change of 1.63 eV, against a bar of 0.50 and 1.60 for predicting no change"}}, "known_limit": "Against 12 measured cases on GaN and SiC, ten of this method's conduction edges were within about 0.8 eV, as often high as low. MgO's was about 3 eV too low, and that of an oxide of Al and Ti 1.5 eV too high. So a change in the barrier for electrons between insulators was no better than predicting none.", "caveats": ["By our own rule, a cell is partly crystallised if its cations' strongest Bragg peak is over half a perfect crystal's. Glassy ones have 0.15 to 0.4 of it, and some lie between.", "The hybrid's gaps of these glasses can miss those of real films by about 2 eV either way. Silica's is 9.9 eV against a measured 8.9 (Afanas'ev and Stesmans, 2000), and MgO's barriers on GaN are 2.3 eV for holes and 0.1 for electrons, against a measured 1.2 and 2.8 (Supardan and colleagues, 2019)."], "quench_ps": 13.8, "partly_crystallised": false, "strongest_bragg_peak_of_the_cations": 0.355, "barriers_ev": {"electrons": 1.387, "holes": 0.219}, "r2scan_gap_at_one_k_point_ev": 1.922, "largest_force_left_ev_angstrom": 0.085, "structure_from_learned_potential": {"lattice_angstrom": [[9.567, 5.524, 0.0], [-9.567, 5.524, 0.0], [0.0, 0.0, 47.071]], "sites_fractional": [["Ga", 0.003, 0.5023, 0.5965], ["Ga", 0.1651, 0.8295, 0.5977], ["Ga", 0.0029, 0.9991, 0.5979], ["Ga", 0.1675, 0.3313, 0.596], ["Ga", 0.3307, 0.6631, 0.5978], ["Ga", 0.3339, 0.1696, 0.5964], ["Ga", 0.5021, 0.4985, 0.5956], ["Ga", 0.6684, 0.8294, 0.5955], ["Ga", 0.5005, 0.9993, 0.5887], ["Ga", 0.6686, 0.3345, 0.5949], ["Ga", 0.8363, 0.6682, 0.597], ["Ga", 0.8338, 0.1638, 0.5937], ["N", 0.1693, 0.6675, 0.5826], ["N", 0.332, 0.9991, 0.5837], ["N", 0.1671, 0.166, 0.5822], ["N", 0.3343, 0.4997, 0.583], ["N", 0.4989, 0.8301, 0.5833], ["N", 0.5005, 0.3324, 0.5817], ["N", 0.668, 0.664, 0.582], ["N", 0.8342, 0.997, 0.582], ["N", 0.6676, 0.1659, 0.5814], ["N", 0.8364, 0.5012, 0.5829], ["N", 0.0032, 0.8334, 0.5826], ["N", 0.0012, 0.3337, 0.5825], ["Ga", 0.167, 0.6669, 0.5413], ["Ga", 0.3306, 0.9997, 0.5406], ["Ga", 0.166, 0.1664, 0.5411], ["Ga", 0.3334, 0.4998, 0.5412], ["Ga", 0.4997, 0.8305, 0.5404], ["Ga", 0.4997, 0.3334, 0.5407], ["Ga", 0.6672, 0.6658, 0.5408], ["Ga", 0.8342, 0.9992, 0.5408], ["Ga", 0.6684, 0.1683, 0.5396], ["Ga", 0.8345, 0.5012, 0.5412], ["Ga", 0.0001, 0.8334, 0.5414], ["Ga", 0.0011, 0.3343, 0.5409], ["N", 0.0, 0.5, 0.5273], ["N", 0.1667, 0.8333, 0.5273], ["N", 0.0, 0.0, 0.5273], ["N", 0.1667, 0.3333, 0.5273], ["N", 0.3333, 0.6667, 0.5273], ["N", 0.3333, 0.1667, 0.5273], ["N", 0.5, 0.5, 0.5273], ["N", 0.6667, 0.8333, 0.5273], ["N", 0.5, 0.0, 0.5273], ["N", 0.6667, 0.3333, 0.5273], ["N", 0.8333, 0.6667, 0.5273], ["N", 0.8333, 0.1667, 0.5273], ["Ga", 0.0, 0.5, 0.4857], ["Ga", 0.1667, 0.8333, 0.4857], ["Ga", 0.0, 0.0, 0.4857], ["Ga", 0.1667, 0.3333, 0.4857], ["Ga", 0.3333, 0.6667, 0.4857], ["Ga", 0.3333, 0.1667, 0.4857], ["Ga", 0.5, 0.5, 0.4857], ["Ga", 0.6667, 0.8333, 0.4857], ["Ga", 0.5, 0.0, 0.4857], ["Ga", 0.6667, 0.3333, 0.4857], ["Ga", 0.8333, 0.6667, 0.4857], ["Ga", 0.8333, 0.1667, 0.4857], ["N", 0.1667, 0.6667, 0.4721], ["N", 0.3333, 1.0, 0.4721], ["N", 0.1667, 0.1667, 0.4721], ["N", 0.3333, 0.5, 0.4721], ["N", 0.5, 0.8333, 0.4721], ["N", 0.5, 0.3333, 0.4721], ["N", 0.6667, 0.6667, 0.4721], ["N", 0.8333, 1.0, 0.4721], ["N", 0.6667, 0.1667, 0.4721], ["N", 0.8333, 0.5, 0.4721], ["N", 0.0, 0.8333, 0.4721], ["N", 1.0, 0.3333, 0.4721], ["Ga", 0.1667, 0.6667, 0.4305], ["Ga", 0.3333, 1.0, 0.4305], ["Ga", 0.1667, 0.1667, 0.4305], ["Ga", 0.3333, 0.5, 0.4305], ["Ga", 0.5, 0.8333, 0.4305], ["Ga", 0.5, 0.3333, 0.4305], ["Ga", 0.6667, 0.6667, 0.4305], ["Ga", 0.8333, 1.0, 0.4305], ["Ga", 0.6667, 0.1667, 0.4305], ["Ga", 0.8333, 0.5, 0.4305], ["Ga", 0.0, 0.8333, 0.4305], ["Ga", 1.0, 0.3333, 0.4305], ["N", 0.0, 0.5, 0.4169], ["N", 0.1667, 0.8333, 0.4169], ["N", 0.0, 0.0, 0.4169], ["N", 0.1667, 0.3333, 0.4169], ["N", 0.3333, 0.6667, 0.4169], ["N", 0.3333, 0.1667, 0.4169], ["N", 0.5, 0.5, 0.4169], ["N", 0.6667, 0.8333, 0.4169], ["N", 0.5, 0.0, 0.4169], ["N", 0.6667, 0.3333, 0.4169], ["N", 0.8333, 0.6667, 0.4169], ["N", 0.8333, 0.1667, 0.4169], ["Ga", 0.0, 0.5, 0.3754], ["Ga", 0.1667, 0.8333, 0.3754], ["Ga", 0.0, 0.0, 0.3754], ["Ga", 0.1667, 0.3333, 0.3754], ["Ga", 0.3333, 0.6667, 0.3754], ["Ga", 0.3333, 0.1667, 0.3754], ["Ga", 0.5, 0.5, 0.3754], ["Ga", 0.6667, 0.8333, 0.3754], ["Ga", 0.5, 0.0, 0.3754], ["Ga", 0.6667, 0.3333, 0.3754], ["Ga", 0.8333, 0.6667, 0.3754], ["Ga", 0.8333, 0.1667, 0.3754], ["N", 0.1667, 0.6667, 0.3618], ["N", 0.3333, 1.0, 0.3618], ["N", 0.1667, 0.1667, 0.3618], ["N", 0.3333, 0.5, 0.3618], ["N", 0.5, 0.8333, 0.3618], ["N", 0.5, 0.3333, 0.3618], ["N", 0.6667, 0.6667, 0.3618], ["N", 0.8333, 1.0, 0.3618], ["N", 0.6667, 0.1667, 0.3618], ["N", 0.8333, 0.5, 0.3618], ["N", 0.0, 0.8333, 0.3618], ["N", 1.0, 0.3333, 0.3618], ["H", 0.3333, 1.0, 0.3401], ["H", 0.1667, 0.1667, 0.3401], ["H", 0.3333, 0.5, 0.3401], ["H", 0.5, 0.8333, 0.3401], ["H", 0.6667, 0.6667, 0.3401], ["H", 0.6667, 0.1667, 0.3401], ["H", 0.8333, 0.5, 0.3401], ["H", 0.0, 0.8333, 0.3401], ["H", 1.0, 0.3333, 0.3401], ["Ga", 0.9982, 0.5013, 0.9998], ["Ga", 0.1653, 0.8326, 0.9985], ["Ga", 0.9965, 0.9993, 0.0071], ["Ga", 0.162, 0.3344, 0.0022], ["Ga", 0.3298, 0.6678, 0.0005], ["Ga", 0.3316, 0.1667, 0.9988], ["Ga", 0.4944, 0.4967, 0.001], ["Ga", 0.6626, 0.83, 0.999], ["Ga", 0.4957, 0.9968, 0.9998], ["Ga", 0.6634, 0.334, 0.9995], ["Ga", 0.8262, 0.6632, 0.9994], ["Ga", 0.8299, 0.1672, 0.9985], ["N", 0.1628, 0.6668, 0.0138], ["N", 0.3281, 0.9996, 0.0131], ["N", 0.1652, 0.1661, 0.0138], ["N", 0.3301, 0.5005, 0.0143], ["N", 0.499, 0.8338, 0.014], ["N", 0.4958, 0.3311, 0.0139], ["N", 0.6628, 0.6637, 0.0138], ["N", 0.8291, 0.9997, 0.0131], ["N", 0.6633, 0.1661, 0.0126], ["N", 0.8309, 0.4993, 0.0133], ["N", 0.996, 0.8306, 0.0128], ["N", 0.9946, 0.3336, 0.014], ["Ga", 0.1663, 0.6665, 0.0551], ["Ga", 0.3328, 1.0, 0.0547], ["Ga", 0.1688, 0.1681, 0.056], ["Ga", 0.3337, 0.501, 0.0555], ["Ga", 0.5, 0.8336, 0.0551], ["Ga", 0.4998, 0.3331, 0.0552], ["Ga", 0.6663, 0.6663, 0.0551], ["Ga", 0.8306, 0.0, 0.0556], ["Ga", 0.6661, 0.1667, 0.0545], ["Ga", 0.833, 0.4995, 0.0549], ["Ga", 0.9998, 0.8309, 0.0555], ["Ga", 0.9987, 0.3336, 0.0552], ["N", 0.0, 0.5, 0.0688], ["N", 0.1667, 0.8333, 0.0688], ["N", 0.0, 0.0, 0.0688], ["N", 0.1667, 0.3333, 0.0688], ["N", 0.3333, 0.6667, 0.0688], ["N", 0.3333, 0.1667, 0.0688], ["N", 0.5, 0.5, 0.0688], ["N", 0.6667, 0.8333, 0.0688], ["N", 0.5, 0.0, 0.0688], ["N", 0.6667, 0.3333, 0.0688], ["N", 0.8333, 0.6667, 0.0688], ["N", 0.8333, 0.1667, 0.0688], ["Ga", 0.0, 0.5, 0.1104], ["Ga", 0.1667, 0.8333, 0.1104], ["Ga", 0.0, 0.0, 0.1104], ["Ga", 0.1667, 0.3333, 0.1104], ["Ga", 0.3333, 0.6667, 0.1104], ["Ga", 0.3333, 0.1667, 0.1104], ["Ga", 0.5, 0.5, 0.1104], ["Ga", 0.6667, 0.8333, 0.1104], ["Ga", 0.5, 0.0, 0.1104], ["Ga", 0.6667, 0.3333, 0.1104], ["Ga", 0.8333, 0.6667, 0.1104], ["Ga", 0.8333, 0.1667, 0.1104], ["N", 0.1667, 0.6667, 0.124], ["N", 0.3333, 1.0, 0.124], ["N", 0.1667, 0.1667, 0.124], ["N", 0.3333, 0.5, 0.124], ["N", 0.5, 0.8333, 0.124], ["N", 0.5, 0.3333, 0.124], ["N", 0.6667, 0.6667, 0.124], ["N", 0.8333, 1.0, 0.124], ["N", 0.6667, 0.1667, 0.124], ["N", 0.8333, 0.5, 0.124], ["N", 0.0, 0.8333, 0.124], ["N", 1.0, 0.3333, 0.124], ["Ga", 0.1667, 0.6667, 0.1655], ["Ga", 0.3333, 1.0, 0.1655], ["Ga", 0.1667, 0.1667, 0.1655], ["Ga", 0.3333, 0.5, 0.1655], ["Ga", 0.5, 0.8333, 0.1655], ["Ga", 0.5, 0.3333, 0.1655], ["Ga", 0.6667, 0.6667, 0.1655], ["Ga", 0.8333, 1.0, 0.1655], ["Ga", 0.6667, 0.1667, 0.1655], ["Ga", 0.8333, 0.5, 0.1655], ["Ga", 0.0, 0.8333, 0.1655], ["Ga", 1.0, 0.3333, 0.1655], ["N", 0.0, 0.5, 0.1791], ["N", 0.1667, 0.8333, 0.1791], ["N", 0.0, 0.0, 0.1791], ["N", 0.1667, 0.3333, 0.1791], ["N", 0.3333, 0.6667, 0.1791], ["N", 0.3333, 0.1667, 0.1791], ["N", 0.5, 0.5, 0.1791], ["N", 0.6667, 0.8333, 0.1791], ["N", 0.5, 0.0, 0.1791], ["N", 0.6667, 0.3333, 0.1791], ["N", 0.8333, 0.6667, 0.1791], ["N", 0.8333, 0.1667, 0.1791], ["Ga", 0.0, 0.5, 0.2207], ["Ga", 0.1667, 0.8333, 0.2207], ["Ga", 0.0, 0.0, 0.2207], ["Ga", 0.1667, 0.3333, 0.2207], ["Ga", 0.3333, 0.6667, 0.2207], ["Ga", 0.3333, 0.1667, 0.2207], ["Ga", 0.5, 0.5, 0.2207], ["Ga", 0.6667, 0.8333, 0.2207], ["Ga", 0.5, 0.0, 0.2207], ["Ga", 0.6667, 0.3333, 0.2207], ["Ga", 0.8333, 0.6667, 0.2207], ["Ga", 0.8333, 0.1667, 0.2207], ["N", 0.1667, 0.6667, 0.2343], ["N", 0.3333, 1.0, 0.2343], ["N", 0.1667, 0.1667, 0.2343], ["N", 0.3333, 0.5, 0.2343], ["N", 0.5, 0.8333, 0.2343], ["N", 0.5, 0.3333, 0.2343], ["N", 0.6667, 0.6667, 0.2343], ["N", 0.8333, 1.0, 0.2343], ["N", 0.6667, 0.1667, 0.2343], ["N", 0.8333, 0.5, 0.2343], ["N", 0.0, 0.8333, 0.2343], ["N", 1.0, 0.3333, 0.2343], ["H", 0.3333, 1.0, 0.256], ["H", 0.1667, 0.1667, 0.256], ["H", 0.3333, 0.5, 0.256], ["H", 0.5, 0.8333, 0.256], ["H", 0.6667, 0.6667, 0.256], ["H", 0.6667, 0.1667, 0.256], ["H", 0.8333, 0.5, 0.256], ["H", 0.0, 0.8333, 0.256], ["H", 1.0, 0.3333, 0.256], ["Zr", 0.8778, 0.3868, 0.8157], ["Sc", 0.5121, 0.8023, 0.7099], ["Sc", 0.7718, 0.3929, 0.8801], ["O", 0.1336, 0.7613, 0.9039], ["O", 0.643, 0.341, 0.9603], ["Sc", 0.933, 0.9285, 0.7764], ["Zr", 0.2299, 0.9974, 0.889], ["O", 0.0311, 0.0102, 0.7372], ["Sc", 0.0051, 0.834, 0.661], ["O", 0.7722, 0.7557, 0.8022], ["O", 0.5039, 0.6398, 0.6846], ["O", 0.6927, 0.32, 0.7308], ["O", 0.4456, 0.6598, 0.8006], ["N", 0.102, 0.1349, 0.8456], ["Zr", 0.4405, 0.6475, 0.8776], ["O", 0.8452, 0.1817, 0.9599], ["O", 0.3371, 0.8059, 0.6928], ["O", 0.6715, 0.8216, 0.6344], ["O", 0.6804, 0.9695, 0.6918], ["O", 0.5083, 0.1489, 0.6856], ["O", 0.4713, 0.9942, 0.9611], ["Zr", 0.4117, 0.9639, 0.77], ["O", 0.0006, 0.5053, 0.9592], ["O", 0.1426, 0.3435, 0.9116], ["O", 0.8329, 0.1594, 0.6332], ["O", 0.8459, 0.0207, 0.8014], ["O", 0.3384, 0.1866, 0.6354], ["O", 0.4322, 0.7532, 0.9101], ["O", 0.0427, 0.3577, 0.8398], ["Zr", 0.1702, 0.6682, 0.6647], ["O", 0.5979, 0.7838, 0.8538], ["Sc", 0.826, 0.99, 0.6537], ["Zr", 0.4495, 0.3496, 0.8781], ["O", 0.1556, 0.4808, 0.6839], ["Zr", 0.9785, 0.3195, 0.657], ["O", 0.3717, 0.0627, 0.8023], ["Sc", 0.4878, 0.157, 0.9392], ["Sc", 0.3301, 0.988, 0.7011], ["O", 0.269, 0.6445, 0.8592], ["Sc", 0.1027, 0.6784, 0.8636], ["O", 0.5714, 0.9618, 0.7963], ["Zr", 0.8674, 0.9918, 0.7153], ["O", 0.9119, 0.2716, 0.7879], ["O", 0.1663, 0.3313, 0.6363], ["O", 0.731, 0.5728, 0.737], ["Sc", 0.6682, 0.6796, 0.7607], ["N", 0.1019, 0.8496, 0.8475], ["Sc", 0.5016, 0.4783, 0.7114], ["O", 0.7385, 0.2531, 0.8464], ["O", 0.6517, 0.485, 0.6834], ["O", 0.8578, 0.339, 0.6883], ["Sc", 0.3757, 0.4718, 0.7707], ["O", 0.0062, 0.6658, 0.6855], ["O", 0.6521, 0.2532, 0.7927], ["Sc", 0.9076, 0.6911, 0.8192], ["Sc", 0.4924, 0.6724, 0.9428], ["Sc", 0.6814, 0.159, 0.7079], ["N", 0.3838, 0.0092, 0.9086], ["Sc", 0.3394, 0.4981, 0.6585], ["O", 0.3356, 0.6808, 0.9617], ["Sc", 0.3254, 0.8348, 0.9345], ["O", 0.5812, 0.3191, 0.9065], ["O", 0.8388, 0.6831, 0.6359], ["N", 0.5044, 0.527, 0.9058], ["O", 0.3318, 0.4368, 0.8589], ["O", 0.5609, 0.5005, 0.7847], ["Sc", 0.2392, 0.5446, 0.8206], ["Sc", 0.2918, 0.3243, 0.9381], ["Sc", 0.8343, 0.4999, 0.7071], ["O", 0.2231, 0.3849, 0.798], ["O", 0.836, 0.8422, 0.6831], ["Sc", 0.2247, 0.159, 0.7481], ["O", 0.176, 0.0002, 0.6834], ["Zr", 0.5142, 0.3018, 0.6595], ["N", 0.9947, 0.1752, 0.685], ["O", 0.4792, 0.489, 0.961], ["O", 0.3181, 0.0402, 0.7414], ["Zr", 0.9862, 0.3365, 0.9379], ["O", 0.8541, 0.1696, 0.7331], ["N", 0.7507, 0.8889, 0.7511], ["O", 0.2704, 0.2029, 0.9011], ["O", 0.3348, 0.1844, 0.959], ["O", 0.4312, 0.3355, 0.7453], ["N", 0.0861, 0.5843, 0.8077], ["Zr", 0.1934, 0.0314, 0.8248], ["O", 0.5535, 0.0037, 0.738], ["Zr", 0.6567, 0.4979, 0.9338], ["O", 0.6526, 0.3161, 0.6329], ["Zr", 0.0391, 0.349, 0.7208], ["O", 0.9006, 0.5434, 0.85], ["Sc", 0.5472, 0.194, 0.8305], ["O", 0.6564, 0.8084, 0.961], ["O", 0.5054, 0.4993, 0.6353], ["Sc", 0.9889, 0.6607, 0.9373], ["O", 0.4858, 0.6211, 0.7391], ["O", 0.3556, 0.1253, 0.8554], ["O", 0.1533, 0.8145, 0.9595], ["O", 0.0261, 0.8058, 0.7854], ["O", 0.0228, 0.5023, 0.6357], ["Sc", 0.1647, 0.1578, 0.662], ["Sc", 0.0406, 0.2098, 0.8089], ["O", 0.1515, 0.3266, 0.9635], ["Zr", 0.6407, 0.3906, 0.7658], ["O", 0.8965, 0.3482, 0.9024], ["Sc", 0.7515, 0.0859, 0.7719], ["O", 0.0012, 0.5048, 0.7366], ["O", 0.2712, 0.7717, 0.7623], ["O", 0.822, 0.6456, 0.9601], ["O", 0.1877, 0.3341, 0.7406], ["O", 0.1585, 0.8076, 0.6371], ["O", 0.5883, 0.3761, 0.8489], ["O", 0.1288, 0.0997, 0.7878], ["N", 0.0074, 0.002, 0.6374], ["O", 0.3574, 0.3433, 0.6825], ["Sc", 0.6751, 0.665, 0.6582], ["O", 0.824, 0.5621, 0.9086], ["Zr", 0.1299, 0.2956, 0.8697], ["Zr", 0.6271, 0.8238, 0.8132], ["Zr", 0.0661, 0.65, 0.7702], ["O", 0.8367, 0.5225, 0.7894], ["O", 0.3178, 0.6492, 0.6371]]}, "structure_after_r2scan": {"lattice_angstrom": [[9.567, 5.524, 0.0], [-9.567, 5.524, 0.0], [0.0, 0.0, 47.071]], "sites_fractional": [["Ga", 0.0049, 0.5034, 0.5967], ["Ga", 0.1666, 0.8305, 0.5975], ["Ga", 0.0052, 0.0005, 0.5982], ["Ga", 0.1696, 0.3325, 0.5961], ["Ga", 0.3326, 0.6648, 0.5973], ["Ga", 0.3364, 0.1713, 0.5965], ["Ga", 0.5049, 0.5003, 0.5958], ["Ga", 0.6706, 0.8311, 0.5958], ["Ga", 0.5021, 0.0006, 0.5893], ["Ga", 0.671, 0.3366, 0.5951], ["Ga", 0.8384, 0.6696, 0.5974], ["Ga", 0.8359, 0.1653, 0.5943], ["N", 0.1707, 0.6684, 0.5823], ["N", 0.3338, 0.0005, 0.5835], ["N", 0.1696, 0.1675, 0.5823], ["N", 0.3368, 0.501, 0.5829], ["N", 0.5013, 0.8319, 0.5831], ["N", 0.503, 0.3341, 0.5817], ["N", 0.6703, 0.6659, 0.5821], ["N", 0.836, 0.9987, 0.5822], ["N", 0.6694, 0.1674, 0.5817], ["N", 0.8388, 0.503, 0.5828], ["N", 0.0045, 0.8343, 0.5827], ["N", 0.0029, 0.3347, 0.5825], ["Ga", 0.167, 0.667, 0.5413], ["Ga", 0.3309, 0.9999, 0.5408], ["Ga", 0.1663, 0.1665, 0.5413], ["Ga", 0.3337, 0.4998, 0.5414], ["Ga", 0.5, 0.831, 0.5406], ["Ga", 0.4999, 0.3337, 0.5408], ["Ga", 0.6676, 0.6661, 0.5411], ["Ga", 0.8345, 0.9995, 0.5411], ["Ga", 0.6686, 0.1685, 0.5399], ["Ga", 0.8349, 0.5017, 0.5414], ["Ga", 0.0001, 0.8335, 0.5416], ["Ga", 0.0013, 0.3344, 0.5411], ["N", 0.0, 0.5, 0.5273], ["N", 0.1667, 0.8333, 0.5273], ["N", 0.0, 0.0, 0.5273], ["N", 0.1667, 0.3333, 0.5273], ["N", 0.3333, 0.6667, 0.5273], ["N", 0.3333, 0.1667, 0.5273], ["N", 0.5, 0.5, 0.5273], ["N", 0.6667, 0.8333, 0.5273], ["N", 0.5, 0.0, 0.5273], ["N", 0.6667, 0.3333, 0.5273], ["N", 0.8333, 0.6667, 0.5273], ["N", 0.8333, 0.1667, 0.5273], ["Ga", 0.0, 0.5, 0.4857], ["Ga", 0.1667, 0.8333, 0.4857], ["Ga", 0.0, 0.0, 0.4857], ["Ga", 0.1667, 0.3333, 0.4857], ["Ga", 0.3333, 0.6667, 0.4857], ["Ga", 0.3333, 0.1667, 0.4857], ["Ga", 0.5, 0.5, 0.4857], ["Ga", 0.6667, 0.8333, 0.4857], ["Ga", 0.5, 0.0, 0.4857], ["Ga", 0.6667, 0.3333, 0.4857], ["Ga", 0.8333, 0.6667, 0.4857], ["Ga", 0.8333, 0.1667, 0.4857], ["N", 0.1667, 0.6667, 0.4721], ["N", 0.3333, 1.0, 0.4721], ["N", 0.1667, 0.1667, 0.4721], ["N", 0.3333, 0.5, 0.4721], ["N", 0.5, 0.8333, 0.4721], ["N", 0.5, 0.3333, 0.4721], ["N", 0.6667, 0.6667, 0.4721], ["N", 0.8333, 1.0, 0.4721], ["N", 0.6667, 0.1667, 0.4721], ["N", 0.8333, 0.5, 0.4721], ["N", 0.0, 0.8333, 0.4721], ["N", 1.0, 0.3333, 0.4721], ["Ga", 0.1667, 0.6667, 0.4305], ["Ga", 0.3333, 1.0, 0.4305], ["Ga", 0.1667, 0.1667, 0.4305], ["Ga", 0.3333, 0.5, 0.4305], ["Ga", 0.5, 0.8333, 0.4305], ["Ga", 0.5, 0.3333, 0.4305], ["Ga", 0.6667, 0.6667, 0.4305], ["Ga", 0.8333, 1.0, 0.4305], ["Ga", 0.6667, 0.1667, 0.4305], ["Ga", 0.8333, 0.5, 0.4305], ["Ga", 0.0, 0.8333, 0.4305], ["Ga", 1.0, 0.3333, 0.4305], ["N", 0.0, 0.5, 0.4169], ["N", 0.1667, 0.8333, 0.4169], ["N", 0.0, 0.0, 0.4169], ["N", 0.1667, 0.3333, 0.4169], ["N", 0.3333, 0.6667, 0.4169], ["N", 0.3333, 0.1667, 0.4169], ["N", 0.5, 0.5, 0.4169], ["N", 0.6667, 0.8333, 0.4169], ["N", 0.5, 0.0, 0.4169], ["N", 0.6667, 0.3333, 0.4169], ["N", 0.8333, 0.6667, 0.4169], ["N", 0.8333, 0.1667, 0.4169], ["Ga", 0.0, 0.5, 0.3754], ["Ga", 0.1667, 0.8333, 0.3754], ["Ga", 0.0, 0.0, 0.3754], ["Ga", 0.1667, 0.3333, 0.3754], ["Ga", 0.3333, 0.6667, 0.3754], ["Ga", 0.3333, 0.1667, 0.3754], ["Ga", 0.5, 0.5, 0.3754], ["Ga", 0.6667, 0.8333, 0.3754], ["Ga", 0.5, 0.0, 0.3754], ["Ga", 0.6667, 0.3333, 0.3754], ["Ga", 0.8333, 0.6667, 0.3754], ["Ga", 0.8333, 0.1667, 0.3754], ["N", 0.1667, 0.6667, 0.3618], ["N", 0.3333, 1.0, 0.3618], ["N", 0.1667, 0.1667, 0.3618], ["N", 0.3333, 0.5, 0.3618], ["N", 0.5, 0.8333, 0.3618], ["N", 0.5, 0.3333, 0.3618], ["N", 0.6667, 0.6667, 0.3618], ["N", 0.8333, 1.0, 0.3618], ["N", 0.6667, 0.1667, 0.3618], ["N", 0.8333, 0.5, 0.3618], ["N", 0.0, 0.8333, 0.3618], ["N", 1.0, 0.3333, 0.3618], ["H", 0.3333, 1.0, 0.3401], ["H", 0.1667, 0.1667, 0.3401], ["H", 0.3333, 0.5, 0.3401], ["H", 0.5, 0.8333, 0.3401], ["H", 0.6667, 0.6667, 0.3401], ["H", 0.6667, 0.1667, 0.3401], ["H", 0.8333, 0.5, 0.3401], ["H", 0.0, 0.8333, 0.3401], ["H", 1.0, 0.3333, 0.3401], ["Ga", 0.9988, 0.5003, 0.0006], ["Ga", 0.1654, 0.832, 0.9981], ["Ga", 0.997, 0.9996, 0.0068], ["Ga", 0.1634, 0.3365, 0.0022], ["Ga", 0.3312, 0.6689, 0.9998], ["Ga", 0.3319, 0.1677, 0.9984], ["Ga", 0.4954, 0.498, 0.0002], ["Ga", 0.6645, 0.8312, 0.9993], ["Ga", 0.4965, 0.9987, 0.9988], ["Ga", 0.6638, 0.3346, 0.999], ["Ga", 0.8274, 0.6628, 0.9996], ["Ga", 0.8301, 0.1666, 0.9991], ["N", 0.1646, 0.6673, 0.0138], ["N", 0.3284, 0.0003, 0.0128], ["N", 0.1657, 0.1671, 0.0136], ["N", 0.3321, 0.5023, 0.0142], ["N", 0.5, 0.8357, 0.0137], ["N", 0.496, 0.3322, 0.0136], ["N", 0.6634, 0.6636, 0.0139], ["N", 0.8302, 1.0, 0.0137], ["N", 0.6636, 0.1669, 0.0126], ["N", 0.8312, 0.4986, 0.0137], ["N", 0.997, 0.8313, 0.0129], ["N", 0.9954, 0.3327, 0.0145], ["Ga", 0.1668, 0.6667, 0.0549], ["Ga", 0.3329, 0.0001, 0.0543], ["Ga", 0.1689, 0.1682, 0.0557], ["Ga", 0.3342, 0.5015, 0.0552], ["Ga", 0.4998, 0.834, 0.0547], ["Ga", 0.4999, 0.3334, 0.0548], ["Ga", 0.6661, 0.666, 0.0549], ["Ga", 0.8308, 0.0, 0.0556], ["Ga", 0.6657, 0.1668, 0.0543], ["Ga", 0.8327, 0.4991, 0.0548], ["Ga", 0.9999, 0.8309, 0.0553], ["Ga", 0.9988, 0.3334, 0.0554], ["N", 0.0, 0.5, 0.0688], ["N", 0.1667, 0.8333, 0.0688], ["N", 0.0, 0.0, 0.0688], ["N", 0.1667, 0.3333, 0.0688], ["N", 0.3333, 0.6667, 0.0688], ["N", 0.3333, 0.1667, 0.0688], ["N", 0.5, 0.5, 0.0688], ["N", 0.6667, 0.8333, 0.0688], ["N", 0.5, 0.0, 0.0688], ["N", 0.6667, 0.3333, 0.0688], ["N", 0.8333, 0.6667, 0.0688], ["N", 0.8333, 0.1667, 0.0688], ["Ga", 0.0, 0.5, 0.1104], ["Ga", 0.1667, 0.8333, 0.1104], ["Ga", 0.0, 0.0, 0.1104], ["Ga", 0.1667, 0.3333, 0.1104], ["Ga", 0.3333, 0.6667, 0.1104], ["Ga", 0.3333, 0.1667, 0.1104], ["Ga", 0.5, 0.5, 0.1104], ["Ga", 0.6667, 0.8333, 0.1104], ["Ga", 0.5, 0.0, 0.1104], ["Ga", 0.6667, 0.3333, 0.1104], ["Ga", 0.8333, 0.6667, 0.1104], ["Ga", 0.8333, 0.1667, 0.1104], ["N", 0.1667, 0.6667, 0.124], ["N", 0.3333, 1.0, 0.124], ["N", 0.1667, 0.1667, 0.124], ["N", 0.3333, 0.5, 0.124], ["N", 0.5, 0.8333, 0.124], ["N", 0.5, 0.3333, 0.124], ["N", 0.6667, 0.6667, 0.124], ["N", 0.8333, 1.0, 0.124], ["N", 0.6667, 0.1667, 0.124], ["N", 0.8333, 0.5, 0.124], ["N", 0.0, 0.8333, 0.124], ["N", 1.0, 0.3333, 0.124], ["Ga", 0.1667, 0.6667, 0.1655], ["Ga", 0.3333, 1.0, 0.1655], ["Ga", 0.1667, 0.1667, 0.1655], ["Ga", 0.3333, 0.5, 0.1655], ["Ga", 0.5, 0.8333, 0.1655], ["Ga", 0.5, 0.3333, 0.1655], ["Ga", 0.6667, 0.6667, 0.1655], ["Ga", 0.8333, 1.0, 0.1655], ["Ga", 0.6667, 0.1667, 0.1655], ["Ga", 0.8333, 0.5, 0.1655], ["Ga", 0.0, 0.8333, 0.1655], ["Ga", 1.0, 0.3333, 0.1655], ["N", 0.0, 0.5, 0.1791], ["N", 0.1667, 0.8333, 0.1791], ["N", 0.0, 0.0, 0.1791], ["N", 0.1667, 0.3333, 0.1791], ["N", 0.3333, 0.6667, 0.1791], ["N", 0.3333, 0.1667, 0.1791], ["N", 0.5, 0.5, 0.1791], ["N", 0.6667, 0.8333, 0.1791], ["N", 0.5, 0.0, 0.1791], ["N", 0.6667, 0.3333, 0.1791], ["N", 0.8333, 0.6667, 0.1791], ["N", 0.8333, 0.1667, 0.1791], ["Ga", 0.0, 0.5, 0.2207], ["Ga", 0.1667, 0.8333, 0.2207], ["Ga", 0.0, 0.0, 0.2207], ["Ga", 0.1667, 0.3333, 0.2207], ["Ga", 0.3333, 0.6667, 0.2207], ["Ga", 0.3333, 0.1667, 0.2207], ["Ga", 0.5, 0.5, 0.2207], ["Ga", 0.6667, 0.8333, 0.2207], ["Ga", 0.5, 0.0, 0.2207], ["Ga", 0.6667, 0.3333, 0.2207], ["Ga", 0.8333, 0.6667, 0.2207], ["Ga", 0.8333, 0.1667, 0.2207], ["N", 0.1667, 0.6667, 0.2343], ["N", 0.3333, 1.0, 0.2343], ["N", 0.1667, 0.1667, 0.2343], ["N", 0.3333, 0.5, 0.2343], ["N", 0.5, 0.8333, 0.2343], ["N", 0.5, 0.3333, 0.2343], ["N", 0.6667, 0.6667, 0.2343], ["N", 0.8333, 1.0, 0.2343], ["N", 0.6667, 0.1667, 0.2343], ["N", 0.8333, 0.5, 0.2343], ["N", 0.0, 0.8333, 0.2343], ["N", 1.0, 0.3333, 0.2343], ["H", 0.3333, 1.0, 0.256], ["H", 0.1667, 0.1667, 0.256], ["H", 0.3333, 0.5, 0.256], ["H", 0.5, 0.8333, 0.256], ["H", 0.6667, 0.6667, 0.256], ["H", 0.6667, 0.1667, 0.256], ["H", 0.8333, 0.5, 0.256], ["H", 0.0, 0.8333, 0.256], ["H", 1.0, 0.3333, 0.256], ["Zr", 0.9075, 0.4031, 0.8165], ["Sc", 0.5197, 0.8123, 0.7086], ["Sc", 0.789, 0.4141, 0.8799], ["O", 0.143, 0.7034, 0.9077], ["O", 0.6405, 0.3408, 0.9602], ["Sc", 0.9554, 0.9423, 0.7767], ["Zr", 0.2445, 0.037, 0.8838], ["O", 0.0474, 0.0233, 0.7372], ["Sc", 0.0121, 0.8387, 0.6614], ["O", 0.7932, 0.7687, 0.8015], ["O", 0.5049, 0.6433, 0.6837], ["O", 0.7035, 0.3263, 0.7305], ["O", 0.4686, 0.6737, 0.7997], ["N", 0.1343, 0.1456, 0.8454], ["Zr", 0.4701, 0.6792, 0.8768], ["O", 0.8439, 0.173, 0.9607], ["O", 0.3448, 0.8112, 0.6908], ["O", 0.6763, 0.8251, 0.6346], ["O", 0.6948, 0.9775, 0.691], ["O", 0.5189, 0.1575, 0.6847], ["O", 0.4722, 0.001, 0.9604], ["Zr", 0.4296, 0.9764, 0.7681], ["O", 0.9997, 0.496, 0.961], ["O", 0.1204, 0.3095, 0.9117], ["O", 0.8381, 0.1631, 0.6336], ["O", 0.871, 0.0356, 0.8019], ["O", 0.3464, 0.1914, 0.6352], ["O", 0.4551, 0.7747, 0.91], ["O", 0.0658, 0.3669, 0.8406], ["Zr", 0.1774, 0.6736, 0.6642], ["O", 0.6266, 0.813, 0.8521], ["Sc", 0.8288, 0.993, 0.6542], ["Zr", 0.479, 0.3835, 0.8764], ["O", 0.1642, 0.4873, 0.6833], ["Zr", 0.9861, 0.3233, 0.6571], ["O", 0.3991, 0.0785, 0.8013], ["Sc", 0.4843, 0.1585, 0.9378], ["Sc", 0.3438, 0.9947, 0.7011], ["O", 0.3017, 0.674, 0.8574], ["Sc", 0.1333, 0.6953, 0.8659], ["O", 0.5951, 0.9776, 0.7931], ["Zr", 0.8815, 0.0021, 0.7155], ["O", 0.9417, 0.2879, 0.7882], ["O", 0.1717, 0.3345, 0.6359], ["O", 0.7768, 0.5939, 0.7395], ["Sc", 0.6916, 0.6942, 0.7591], ["N", 0.1326, 0.8731, 0.8515], ["Sc", 0.4953, 0.4803, 0.7106], ["O", 0.7617, 0.2722, 0.8467], ["O", 0.6537, 0.4912, 0.6852], ["O", 0.8699, 0.3462, 0.6885], ["Sc", 0.4001, 0.4885, 0.7709], ["O", 0.0149, 0.6719, 0.6851], ["O", 0.685, 0.2764, 0.7928], ["Sc", 0.9212, 0.7031, 0.8208], ["Sc", 0.5049, 0.6843, 0.9422], ["Sc", 0.6912, 0.1669, 0.7069], ["N", 0.3613, 0.0065, 0.909], ["Sc", 0.344, 0.5033, 0.6576], ["O", 0.3433, 0.6844, 0.9612], ["Sc", 0.3211, 0.8313, 0.9334], ["O", 0.5895, 0.3315, 0.9057], ["O", 0.8423, 0.6852, 0.6362], ["N", 0.5302, 0.5547, 0.9048], ["O", 0.3539, 0.4639, 0.8587], ["O", 0.5877, 0.5186, 0.7838], ["Sc", 0.2698, 0.5583, 0.8211], ["Sc", 0.2932, 0.3287, 0.9383], ["Sc", 0.8494, 0.5094, 0.7076], ["O", 0.2529, 0.3959, 0.799], ["O", 0.8437, 0.8465, 0.6835], ["Sc", 0.2428, 0.1745, 0.7473], ["O", 0.186, 0.0041, 0.6831], ["Zr", 0.5215, 0.3093, 0.6595], ["N", 0.0061, 0.1819, 0.6849], ["O", 0.4813, 0.4938, 0.9602], ["O", 0.3316, 0.0538, 0.741], ["Zr", 0.9815, 0.328, 0.9384], ["O", 0.8661, 0.1793, 0.7328], ["N", 0.7708, 0.9049, 0.7521], ["O", 0.2969, 0.2407, 0.8981], ["O", 0.3325, 0.189, 0.9587], ["O", 0.4507, 0.3507, 0.7454], ["N", 0.1144, 0.5883, 0.8055], ["Zr", 0.2146, 0.0336, 0.8215], ["O", 0.5466, 0.9991, 0.7325], ["Zr", 0.6645, 0.5063, 0.934], ["O", 0.6615, 0.3264, 0.6332], ["Zr", 0.0535, 0.3607, 0.7209], ["O", 0.9319, 0.563, 0.8503], ["Sc", 0.5744, 0.2176, 0.83], ["O", 0.6684, 0.8131, 0.9616], ["O", 0.5118, 0.503, 0.6354], ["Sc", 0.9932, 0.6474, 0.9374], ["O", 0.5076, 0.6365, 0.7383], ["O", 0.3866, 0.1492, 0.8531], ["O", 0.1505, 0.8095, 0.9596], ["O", 0.0611, 0.8336, 0.7913], ["O", 0.0279, 0.5048, 0.6355], ["Sc", 0.1718, 0.161, 0.6622], ["Sc", 0.0688, 0.2247, 0.8092], ["O", 0.1574, 0.3371, 0.9637], ["Zr", 0.6689, 0.4099, 0.7657], ["O", 0.8953, 0.3632, 0.9055], ["Sc", 0.7821, 0.1064, 0.7729], ["O", 0.0153, 0.5143, 0.7367], ["O", 0.2846, 0.7869, 0.7614], ["O", 0.8251, 0.642, 0.9609], ["O", 0.2087, 0.3528, 0.7397], ["O", 0.1623, 0.8108, 0.6366], ["O", 0.6207, 0.405, 0.8482], ["O", 0.1507, 0.1147, 0.7869], ["N", 0.0119, 0.0046, 0.6376], ["O", 0.3587, 0.3452, 0.6819], ["Sc", 0.6806, 0.6691, 0.6589], ["O", 0.8301, 0.5783, 0.9081], ["Zr", 0.1565, 0.3036, 0.8699], ["Zr", 0.6519, 0.8415, 0.8114], ["Zr", 0.0815, 0.6607, 0.7709], ["O", 0.8656, 0.5443, 0.7914], ["O", 0.323, 0.6535, 0.6363]]}, "definitions": "The barrier for holes is the channel's valence edge less the insulator's, and that for electrons is the insulator's conduction edge less the channel's. By our own rule, the glass's valence edge passes over one filled level for every 20 anions, which in oxides usually puts it 0.2 to 0.7 eV under the highest, and with nitrogen can put it further. Its conduction edge passes over up to as many empty levels that are spread over fewer than ten atoms.", "run_times": ["r²SCAN and HSE06 on the channel's crystal (4 atoms): 11 s on 16 vCPUs (Intel Xeon).", "melt, quench and vibrations of the glass with PET-MAD, 6 runs (105 atoms): 2,000 to 2,181 s each on 4 vCPUs (AMD EPYC).", "r²SCAN relaxation of the glass in the DFT code, 6 runs (105 atoms): 146 to 685 s each on 16 vCPUs (AMD EPYC, Intel Xeon).", "levels of the glass in the DFT code, once with HSE06 and twice with dielectric-dependent PBE0, 6 runs (105 atoms): 254 to 1,085 s each on 16 vCPUs (AMD EPYC, Intel Xeon).", "melt and quench of the insulator on the channel with PET-MAD, 10 runs (289 atoms): 941 to 1,762 s each on 16 vCPUs (AMD EPYC, Intel Xeon).", "r²SCAN relaxation of the stack in the DFT code, 10 runs (379 atoms): 388 to 1,444 s each on 16 vCPUs (AMD EPYC, Intel Xeon)."]}